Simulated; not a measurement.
{"formula": "FeV3(PO4)6", "space_group": "R3", "property": "dielectric response", "method": {"name": "r²SCAN+U (U = 2.5 eV on Fe and 1 eV on V) finite displacements for the vibrations and the Born charges, by forces and Berry phases, and HSE06 perturbation theory for the electronic permittivity, at 0 K, in its magnetic order", "program": "dft", "known_error": "In our tests of this method on magnetic insulators in which HSE06 gave a value, most of them with a U, the electronic permittivity was typically 5% from the measured one (12 crystals, whose mean errors reached 10%), and the static one typically 7% (15, many measured at room temperature, whose mean errors reached 21%)."}, "notes": ["Perturbation theory here doesn't take r²SCAN with spin, so the electronic permittivity is HSE06's, on the same structure.", "The indices and the reflectance, at normal incidence, hold well below the gap and above the vibrations, and the polarisability is by Clausius and Mossotti's relation. A single permittivity is a mean over directions, and the single index and the reflectance follow from the mean electronic permittivity. The principal indices are listed lowest first, and the birefringence is their spread.", "Tensors have x along a and y in the plane of a and b, and a Born tensor is that of the atom at its site's listed position, with a row for each direction of the field. An element's sites are numbered in the structure's order.", "The listed frequencies are harmonic, at Γ and transverse, with each degenerate set given once. Stability away from Γ wasn't calculated.", "The static permittivity is for a cell that keeps its shape, so it leaves out any part from a piezoelectric strain.", "The remaining notes are on the crystal's structure and ground state.", "In our tests on oxides, the gap in r²SCAN with a U missed measured ones by 0.5 eV on average, and was about as often too wide as too narrow.", "r²SCAN+U can choose the wrong magnetic order, or give one to a crystal that really has none."], "caution": "The crystal's structure or ground state is in some doubt; see the notes after the results.", "values": {"static_permittivity": 21.8, "electronic_permittivity": 4.35, "ionic_permittivity": 17.4, "refractive_index": 2.08, "principal_refractive_indices": [2.04, 2.107, 2.107], "birefringence": 0.067, "reflectance_below_the_gap": 0.124, "electronic_polarisability_Å3_per_formula_unit": 54.1, "static_permittivity_tensor": [[22.0, 0, 0], [0, 22.0, 0], [0, 0, 21.4]], "electronic_permittivity_tensor": [[4.44, 0, 0], [0, 4.44, 0], [0, 0, 4.16]], "born_charges_e": [{"site": "Fe", "mean": 4.71, "tensor": [[4.82, -0.59, 0], [0.59, 4.82, 0], [0, 0, 4.5]]}, {"site": "V1", "mean": 7.75, "tensor": [[8.13, -0.78, 0], [0.78, 8.13, 0], [0, 0, 6.99]]}, {"site": "V2", "mean": 7.65, "tensor": [[7.79, -0.2, 0], [0.2, 7.79, 0], [0, 0, 7.37]]}, {"site": "V3", "mean": 7.63, "tensor": [[7.25, -1.04, 0], [1.04, 7.25, 0], [0, 0, 8.4]]}, {"site": "P1", "mean": 5.39, "tensor": [[5.88, 0.83, -0.13], [-0.56, 5.71, 1.72], [-2.06, 1.41, 4.59]]}, {"site": "P2", "mean": 5.27, "tensor": [[6.24, -0.26, -0.02], [-1.74, 4.21, -0.45], [1.07, -1.42, 5.36]]}, {"site": "O1", "mean": -2.48, "tensor": [[-1.29, 0.61, -0.7], [1.13, -3.18, 2.07], [-0.9, 1.36, -2.96]]}, {"site": "O2", "mean": -2.76, "tensor": [[-1.67, 1.42, 0.69], [1.24, -4.43, -1.74], [1.06, -2.42, -2.18]]}, {"site": "O3", "mean": -2.09, "tensor": [[-1.78, 0.3, 0.28], [0.55, -2.19, -0.81], [0.26, -0.9, -2.3]]}, {"site": "O4", "mean": -2.7, "tensor": [[-2.93, 2.43, -1.3], [1.76, -3.26, 1.23], [-1.14, 1.59, -1.92]]}, {"site": "O5", "mean": -2.66, "tensor": [[-1.89, -1.6, -0.81], [-1.42, -4.22, -1.35], [-1.14, -1.9, -1.87]]}, {"site": "O6", "mean": -2.17, "tensor": [[-3.27, 0.19, -0.8], [0.5, -1.53, 0.11], [-1.18, -0.11, -1.7]]}, {"site": "O7", "mean": -2.58, "tensor": [[-1.86, -1.3, -1.36], [-1.07, -3.09, -2.32], [-0.65, -1.62, -2.78]]}, {"site": "O8", "mean": -2.48, "tensor": [[-3.08, 0.16, -1.85], [0.64, -1.04, 0.55], [-2.08, 0.17, -3.31]]}], "infrared_active_frequencies_cm-1": [64, 121, 123, 145, 148, 160, 164, 166, 175, 187, 193, 195, 221, 234, 240, 252, 257, 262, 278, 279, 287, 294, 299, 317, 326, 328, 342, 357, 368, 372, 383, 412, 427, 427, 445, 447, 462, 494, 520, 540, 542, 545, 562, 571, 590, 600, 612, 621, 649, 663, 851, 886, 895, 926, 929, 952, 1029, 1039, 1054, 1082, 1128, 1137, 1143, 1160, 1181, 1245], "permittivity_that_each_adds": [0.04, 0.07, 0.15, 0.05, 0.05, 0.01, 0.08, 0.05, 0.37, 0.34, 0.02, 0.5, 0.05, 0.01, 0.91, 1.18, 2.76, 1.05, 0.84, 0.91, 0.65, 0.46, 2.41, 0.49, 0.34, 0.0, 0.47, 0.06, 0.0, 0.56, 0.1, 0.0, 0.05, 0.01, 0.03, 0.02, 0.03, 0.03, 0.04, 0.0, 0.02, 0.01, 0.09, 0.0, 0.04, 0.0, 0.12, 0.02, 0.01, 0.0, 0.36, 0.59, 0.41, 0.22, 0.0, 0.0, 0.0, 0.05, 0.04, 0.0, 0.03, 0.05, 0.1, 0.0, 0.03, 0.0], "other_optical_frequencies_cm-1": [], "highest_polar_longitudinal_frequency_cm-1": 1255}, "structure": {"cell": {"a": 8.319, "c": 21.495}, "sites": [["Fe", "3a", 0, 0, 0.0007], ["V", "3a", 0, 0, 0.2222], ["V", "3a", 0, 0, 0.4995], ["V", "3a", 0, 0, 0.7186], ["P", "9b", 0.0499, 0.3868, 0.7762], ["P", "9b", 0.0594, 0.6726, 0.2771], ["O", "9b", -0.0186, 0.8115, 0.5503], ["O", "9b", 0.0638, 0.209, 0.7649], ["O", "9b", 0.07, 0.2199, 0.0554], ["O", "9b", 0.0043, 0.8246, 0.2707], ["O", "9b", 0.1419, 0.4927, 0.1194], ["O", "9b", 0.1828, 0.7419, 0.6169], ["O", "9b", 0.1561, 0.4745, 0.8365], ["O", "9b", 0.1937, 0.7334, 0.3327]], "relaxed_in": "r²SCAN+U (U = 2.5 eV on Fe and 1 eV on V)", "starting_structure": "a calculated one from the Materials Project"}, "ground_state": {"method": "r²SCAN+U", "program": "dft", "energy_above_hull_meV_per_atom": 38, "magnetic_order": "ferromagnetic", "kind_of_order_is_decided_in_this_method": false}, "notes_on_the_results": {"notes": ["Of the 17.4 that the ions add to the mean permittivity, 2.76 comes from the vibration at 257 cm⁻¹ (kinetic energy 69% O and 22% V) and 2.41 from that at 299 cm⁻¹ (76% O and 12% V). The lowest vibration that adds 0.1 or more is at 123 cm⁻¹ (82% O), and adds 0.15. The polar vibrations' mean frequency, weighted by what each adds and taken over inverse squares, is 271 cm⁻¹.", "The lowest optical vibration's kinetic energy is 91% O, and the highest one's 64% O and 36% P.", "For comparison, the crystal was relaxed again and calculated wholly in PBEsol, with a U of 3.5 eV on Fe and 2.4 eV on V. Its volume there is 1.0% larger. Its gap on the k-mesh is then 1.34 eV. That gives a mean electronic permittivity of 5.67 and a static one of 24.1, with the lowest vibration at 61 cm⁻¹. That relaxation, and any run in PBEsol with phonons or Berry phases, count in this record's times, but not in its values.", "The remaining notes are on the crystal's structure and ground state.", "The magnetic order is undecided, since the lowest states are too close to rank with confidence. The spins lie 8.3 Å or more apart and hardly couple, so they would be paramagnetic at all but the lowest temperatures.", "The gap depends on the order: in r²SCAN+U and on the same k-points, another state, with opposed spins and no net moment, has a gap that is 0.06 eV wider."]}, "run_times": {"this_property": ["r²SCAN+U finite-difference Γ-point phonons with their ground state (34 atoms, 50 k-points, spin-polarised): 39 min on 16 vCPUs (Intel Xeon).", "r²SCAN+U single point with Berry-phase polarisation, 69 runs (34 atoms, 4×4×4 k-mesh, spin-polarised): 25 s to 1.8 min each on 16 vCPUs, summing to 74 min.", "HSE06 single point (34 atoms, 16 k-points, spin-polarised): 89 s on 16 vCPUs (Intel Xeon).", "HSE06 DFPT permittivity and Born charges with their ground state (34 atoms, 16 k-points, further k-points of its own for the field's response, spin-polarised): 12 min on 32 vCPUs (Intel Xeon).", "PBEsol+U single point, 2 runs (34 atoms, spin-polarised): 48 s (3×3×3 k-mesh) and 2.2 min (98 k-points) on 4 vCPUs (Intel Xeon Platinum 8124M).", "PBEsol+U relaxation (34 atoms, 3×3×3 k-mesh, spin-polarised, 8 steps): 64 s on 4 vCPUs (Intel Xeon 6975P-C).", "PBEsol+U single point with band energies, 3 runs (34 atoms, 98 k-points, spin-polarised): from 1.7 min (bands at 34 k-points) to 6.8 min (bands at 22 k-points) on 4 vCPUs, summing to 10 min.", "PBEsol+U DFPT Γ-point phonons, permittivity and Born charges with their ground state (34 atoms, 4×4×4 k-mesh, further k-points of its own for the field's response, spin-polarised): 8.2 min on 16 vCPUs (Intel Xeon).", "Together these used 40 vCPU-hours."]}}